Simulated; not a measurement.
{"formula": "Y2PdSi3", "space_group": "P6/mmm", "property": "optical response and colour of a metal", "method": {"name": "r²SCAN", "program": "our DFT code", "known_error": "In our tests on 21 metals, its reflectance near 633 nm missed the measured one by 4 percentage points in the median, but by 19 to 28 in copper, TiN and AuAl₂, and in an earlier test by 38 in VN."}, "notes": ["The spectrum is that of independent particles, without local fields or spin–orbit coupling. The free electrons' damping isn't calculated, but taken as 0.1 eV. The transitions between bands are smeared by 0.1 eV, and their lifetimes, which would smooth peaks and dips, are left out.", "A reflectance is a flat surface's at normal incidence, and the colour is that of its mirror reflection in daylight. They and ε are means over polarisations. The film is free-standing and has that mean ε, and the sunlight is AM1.5G. The sphere is far smaller than the wavelength, and a value for a range is a mean over photon energy. The dip is the lowest clear local minimum from 390 to 750 nm, and its place is only rough.", "The lowest plasmon is taken as the first energy at which ε₁ rises through zero with an ε₂ under 2, or under 5 if that zero is sharp. The strongest peak of energy loss can lie far higher. Over 8 eV ε₁ often grazes zero, so the plasmon can be many eV wide, and another zero could have counted. Its energy hasn't been tested against measurement."], "structure": {"cell": {"a": 8.121, "c": 4.088}, "sites": [["Y", "1a", 0, 0, 0], ["Y", "3f", 0.5, 0, 0], ["Pd", "2d", "1/3", "2/3", 0.5], ["Si", "6m", 0.1661, 0.3322, 0.5]], "relaxed_in": "r²SCAN", "starting_structure": "a calculated one from the Alexandria database"}, "values": {"unscreened_plasma_energy_of_free_electrons_eV": 3.44, "least_unscreened_plasma_energy_over_polarisations_eV": 3.33, "polarisation_of_plasmon_and_onset": "none, as they are those of the mean ε", "lowest_plasmon_eV": 15.43, "interband_onset_eV": null, "reflectance_percent": {"450 nm": 45, "550 nm": 52, "633 nm": 52, "650 nm": 52}, "permittivity_at_633_nm": {"ε1": 7.2, "ε2": 24}, "dip_in_reflectance": {"wavelength_nm": 400, "reflectance_percent": 41}, "interband_ε2": {"0.5 eV": 25, "0.75 eV": 14, "1 eV": 12, "1.25 eV": 14, "1.5 eV": 15, "2 eV": 24, "3 eV": 12, "5 eV": 7.9}, "colour_CIELAB": {"L*": 76, "a*": 0, "b*": 6, "C*": 6}, "sunlight_absorbed_by_an_opaque_piece_percent": 51, "daylight_through_a_10_nm_film_percent": 23, "width_of_hyperbolic_range_eV": 0.0, "absorption_of_a_small_sphere_in_water_um2_per_um3": {"400 to 700 nm": 14, "700 to 1350 nm": 5.4}, "mean_interband_ε2_from_800_to_2500_nm": 15}, "ground_state": {"method": "r²SCAN", "program": "our DFT code", "energy_above_hull_meV_per_atom": 0, "magnetic_order": "none"}, "notes_on_the_results": {"notes": ["The free electrons' plasma energy is 3.44 eV (3.5 across c and 3.3 along c). The mean ε₁ first rises through zero at 0.84 eV, but with an ε₂ of 17 that is too damped to count as a plasmon. The lowest zero that is sharp, or has little loss, is the plasmon at 15.43 eV.", "Up to 8 eV, the mean ε₂ of the transitions between bands has a local peak of 24 at 2.0 eV. It is already over 1 at 0.3 eV, the lowest energy that is looked at, so no onset is given. A clear window, in which it stays under 1 just above the plasmon, is looked for only where the plasmon lies under 5 eV.", "At 633 nm, by axis, ε is 8.4 + 30i across c and 4.7 + 13i along c. Depending on the polarisation, it reflects 57% across c and 42% along c, a contrast of 15 points.", "The absorption of a small sphere of it in water has no strong, clear peak between 0.5 and 5 eV, but rises to 65 μm² per μm³ by 5 eV. The sphere's plasmon needs ε₁ near −3.5 and a small ε₂.", "From 5.50 eV to 6.55 eV, ε₁ is negative for one polarisation and positive for another, and that is the widest of several such stretches. But to count as hyperbolic it has to be larger in size than ε₂ in both, and no such range is 0.05 eV wide. Within that stretch it comes nearest at 5.96 eV, where ε is −2.4 + 7.3i across c and 1.8 + 6.2i along c.", "The remaining notes are on the crystal's structure and ground state.", "An estimate puts this formula's other structure higher. It rests on a stored DFT result in ABINIT's r²SCAN, shifted by a fit to the scale of our DFT code's r²SCAN. Only the shift depends on a structure that a learned potential relaxed."]}, "run_times": {"this_property": ["Our DFT code, r²SCAN single point with independent-particle optics (12 atoms, 297 k-points, 151 bands, k·p interpolation between the k-points): 80 s on 4 vCPUs (AMD EPYC)."]}}